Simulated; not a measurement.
{"formula": "SrSiN2", "space_group": "P2_1/c", "property": "point defect", "of": {"defect": "Si on N's site", "site": ["N", "4e", 0.2819, 0.7274, 0.1188]}, "method": {"name": "r²SCAN supercell at one k-point, searched from several starting structures in PBEsol, relaxed in VASP, given its energies by single points in our DFT code, corrected for its size, and set against HSE06's band edges", "program": "VASP 6.6.1 for the supercells' structures, with our DFT code for their energies, our DFT code for the band edges and the permittivity, and pydefect 0.10.1 for the correction", "known_error": "This sort of defect wasn't checked systematically, but donors' levels deeper than 0.1 eV were 0.4 eV from measured ones on average, and anion vacancies' 0.6 eV; formation energies were 0.5 eV off for Schottky and Frenkel pairs, nearly all in halides, and a like calculation of neutral oxygen vacancies was 0.8 eV off. All those tests but the oxygen vacancies' had VASP's energies for the supercells, and not our DFT code's. The cells weren't relaxed again in our DFT code, which would usually change the energies only slightly. A capture's relaxation and emission peak are more sensitive to that."}, "notes": ["N₂ is taken as no richer than at 1000 K and 1 bar, and all else is at 0 K.", "The remaining notes are on the crystal's structure and ground state.", "The gap in r²SCAN is typically 20 to 30% too narrow, by our tests."], "caution": "Some of these results are doubtful; see the notes after them.", "values": {"host_band_gap_eV": 4.08, "stable_charges": null, "transition_levels": [{"charges": "+3/0", "above_valence_band_eV": null, "below_conduction_band_eV": null}, {"charges": "0/-1", "above_valence_band_eV": 1.86, "below_conduction_band_eV": 2.22}], "formation_energy_with_fermi_level_at_valence_band_top_eV": {"+3": null, "+2": null, "+1": null, "0": 4.23, "-1": 6.09}, "formation_energy_with_fermi_level_in_mid_gap_eV": 4.05, "growth_for_these_energies": {"favours_the_defect": "most", "chemical_potentials_from_elements_at_0_K_eV": {"Si": -0.27, "N": -2.23}, "in_equilibrium_with": ["solid Sr₂Si₅N₈ from the Materials Project", "solid SrSi from the Materials Project"]}, "opposite_growth": {"chemical_potentials_from_elements_at_0_K_eV": {"Si": -2.72, "N": -1.03}, "in_equilibrium_with": ["N₂ gas at 1000 K and 1 bar", "solid Sr₅Si₂N₆ from the Materials Project"], "adds_to_formation_energy_eV": 3.65}, "unpaired_electrons": {"+3": null, "0": 1, "-1": 0}, "capture_of_a_carrier": {"charge_before": 0, "captures": "electron", "zero_phonon_line_eV": 2.22, "relaxation_energy_eV": 0.69, "mean_phonon_energy_meV": 61, "huang_rhys_factor": null, "classical_barrier_to_nonradiative_capture_eV": null, "emission_peak_if_radiative_eV": 1.53, "emission_width_at_300_K_eV": 0.53}}, "structure": {"cell": {"a": 5.995, "b": 7.273, "c": 5.509, "beta": 113.49}, "sites": [["Sr", "4e", 0.1617, 0.0707, 0.3241], ["Si", "4e", 0.3926, 0.6413, 0.4343], ["N", "4e", 0.2819, 0.7274, 0.1188], ["N", "4e", 0.2932, 0.0899, 0.9162]], "relaxed_in": "r²SCAN", "starting_structure": "a measured one from the Crystallography Open Database"}, "ground_state": {"method": "r²SCAN", "program": "our DFT code", "energy_above_hull_meV_per_atom": 0, "magnetic_order": "none"}, "notes_on_the_results": {"notes": ["Charges from +3 to −1 were calculated, in a supercell of 64 atoms whose images lie 9.6 Å apart. There, at one mean-value k-point, away from Γ, VASP relaxed 15 defect structures with PBEsol, and then, with r²SCAN, the best at each charge that the defect held. A relaxation stops, often at its first step in the second functional, once it is predicted to gain under 4 meV more in the first or 8 meV in the second, and that gain is counted. One that runs out of steps may have up to 50 meV left. The size correction (after Kumagai and Oba) uses a static permittivity of 13.7 to 16.0 by axis. Of two sites it is on the one that is lowest at a charge of −1, by 0.27 eV in PBEsol. Its other charges were started only there, and on another site its levels may differ.", "Aligned by the mean electrostatic potential, HSE06's valence-band top lies 0.58 eV below r²SCAN's, and its conduction-band bottom 0.09 eV above r²SCAN's, whose gap is 3.41 eV with the supercell's settings. Unless it is said below, a deep level stays put while those edges move, so its depth changes by that edge's shift.", "The formation energies and levels are from single points in our DFT code with r²SCAN, at the same k-point, on the structures that VASP relaxed: the perfect cell's and the defect's at charges of +3, +2, +1, 0 and −1. The elements' energies are our DFT code's too, as the chemical potentials are. The structures, the spins, the orbitals that decide which states count and the relaxation that follows a capture are VASP's. So are r²SCAN's own gap and band edges above, and the energy by which the perfect crystal traps a carrier, which therefore compares only roughly with the energies here.", "At a charge of −1, it has 2 Si at 2.18 to 2.21 Å and 3 Sr at 2.77 to 3.14 Å, where N had 2 Si at 1.71 Å and 3 Sr at 2.63 to 3.16 Å, and lies 0.5 Å off the site, and one Sr atom has moved 0.7 Å away from the defect's site. At a charge of 0, with one unpaired electron and 47% of the atoms' spin on one Si, it has 2 Si at 2.22 Å and 3 Sr at 2.82 to 3.08 Å, where N had 2 Si at 1.71 Å and 3 Sr at 2.63 to 3.16 Å, and lies 0.4 Å off the site, and 2 N atoms have moved 0.6 to 0.7 Å off their sites. At a charge of +3, it has 2 N at 1.86 to 1.96 Å, where N had 2 Si at 1.71 Å (of which 2 Si are now 2.56 to 2.62 Å away), and lies 1.7 Å off the site.", "At a charge of +1 it or the atoms near it can rearrange, but the best such structure that was found didn't come out stable: it has 2 Si at 2.19 to 2.23 Å, 1 N at 2.47 Å and 4 Sr at 2.94 to 3.00 Å, where N had 2 Si at 1.71 Å and 4 Sr at 2.63 to 3.16 Å, and lies 0.3 Å off the site.", "At a charge of 0 the defect can capture an electron from the conduction-band bottom, which frees 2.22 eV. The atoms then move, by 2.7 amu^½ Å in mass-weighted distance, and give 0.69 eV to phonons, so the emission peaks at 1.53 eV. Of that relaxation, 0.30 eV is the correction for the cell's size, mostly for the ions' polarisation beyond it. The motion and its forces are only those within the cell. By the forces that set off that motion, the phonons' mean energy is 61 meV. That makes the band 0.48 eV wide at half its height in the cold, and 0.53 eV at 300 K. The classical barrier to capture and the Huang–Rhys factor are too sensitive to the small forces that were left on the initial structure to be given. Any error in HSE06's gap passes into these energies. Stiff modes rule the phonons' mean energy, so a Huang–Rhys factor made from it would be a lower bound. The electron is taken from its band's edge, though by this method it first traps itself in this crystal, by perhaps 0.21 eV, which would lower the zero-phonon line by as much. In our tests in GaN, this method's emission peaks were 0.15 to 0.9 eV too low.", "A separate search, for the crystal's doping limits, found this defect lower at a charge of +5, +4, +3, +2 and +1 (for a charged state, that is VASP's energy plus the two codes' difference in this study), though perhaps on another site. So a stable charge or a level may be missing or wrong here.", "Only the nearest neighbours are listed, so longer bonds may be left out. HSE06 often makes so wide a gap too narrow, by a few tenths of an eV or, in the widest, by over 2 eV, so levels may lie further from one edge or both than is given, and one just inside the true gap may be missed. The edges' error also passes into the formation energies of charged states, and of those with a shallow or localised carrier.", "With two or more holes, this defect may have a lower structure than the search found, since the atoms around it can then bond or move in more ways than were tried. So the values that this is likeliest to change aren't given, and the others are for the structures that were found.", "At some charges this defect may have a lower structure than the one that is described here, on this site or another. So the values that this is likeliest to change aren't given, and the others are for the structures that were found."]}, "run_times": {"this_property": ["Our DFT code, r²SCAN single point, 7 runs: from 7 s (16 atoms, 48 k-points) to 42 s (64 atoms, 1 k-point, spin-polarised, charged cell) on 4 vCPUs, summing to 2.8 min.", "Our DFT code, HSE06 single point with band energies (16 atoms, 24 k-points, bands at 3 k-points): 47 s on 16 vCPUs (AMD EPYC).", "Our DFT code, r²SCAN single point with band energies (16 atoms, 90 k-points, bands at 4 k-points): 13 s on 4 vCPUs (AMD EPYC).", "Our DFT code, r²SCAN DFPT Γ-point phonons, permittivity and Born charges with their ground state (16 atoms, 48 k-points, further k-points of its own for the field's response): 28 s on 16 vCPUs (AMD EPYC).", "pydefect, finite-size charge corrections, 18 runs: 2 to 3 s each on 4 vCPUs (AMD EPYC), summing to 42 s.", "Its runs, timed or not, include those on the perfect crystal, and any on an element, but not those behind its hull of competing phases."]}}